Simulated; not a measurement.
{"formula": "RbSn2Cl5", "space_group": "I4/mcm", "property": "vacancy", "of": {"defect": "Sn vacancy", "charge": 0}, "method": {"name": "r²SCAN+rVV10 supercell, relaxed in a fixed cell", "program": "dft", "known_error": "In 25 pure metals the vacancy's energy was 0.3 eV from the measured one on average and up to 1.1 eV off, and five vacancies other than O's in compounds with a gap were 0.2 to 1.1 eV too low; no alloy or metallic compound was checked, and of magnetic compounds only two oxides, whose O vacancies were 0.3 and 0.9 eV too high."}, "notes": ["Only the neutral defect was calculated, though in a crystal with a gap a charged one may cost less.", "The values leave out spin–orbit coupling.", "The remaining notes are on the crystal's structure and ground state.", "The gap of a halide in r²SCAN+rVV10 is typically 25 to 35% too narrow, by our tests."], "values": {"formation_energy_with_its_atom_put_in_its_element_eV": null, "element_as": null, "change_of_net_moment_muB": null}, "structure": {"cell": {"a": 7.99, "c": 14.056}, "sites": [["Rb", "4a", 0, 0, 0.25], ["Sn", "8h", 0.1751, 0.6751, 0], ["Cl", "4c", 0, 0, 0], ["Cl", "16l", 0.1669, 0.6669, 0.3665]], "relaxed_in": "r²SCAN+rVV10", "starting_structure": "a calculated one from the Materials Cloud three-dimensional crystals database, as copied in the data set Massive Atomic Diversity"}, "ground_state": {"method": "r²SCAN+rVV10", "program": "dft", "energy_above_hull_meV_per_atom": 0, "magnetic_order": "none"}, "notes_on_the_results": {"notes": ["Its energy isn't settled. Of the 46 atoms over 5.2 Å away, it moves 2 by more than the 0.5 Å that is allowed. The largest such move is Cl's 1.10 Å, so the supercell may be too small for it, or the crystal unstable. In a supercell of 64 atoms that repeats every 11.3 Å, the calculation gave 1.84 eV for the vacancy, against grey Sn (space group Fd-3m). A lone vacancy's energy in this crystal may be very different, so nothing here counts as a value. A learned potential (PET-OMat) gave DFT its first guess. Four further starting structures for DFT had a new bond between two of the vacancy's anions. One of those gave the lowest form, though those anions moved apart again."]}, "run_times": {"this_property": ["The learned potential PET-OMat, relaxations of a supercell with a vacancy (63 atoms, 1 defect position): 49 s on 16 vCPUs (AMD EPYC).", "r²SCAN+rVV10 relaxation in a fixed cell, 12 runs (4 k-points): from 31 s (63 atoms, 8 steps) to 74 s (63 atoms, 13 steps) on 16 vCPUs (AMD EPYC), summing to 11 min.", "r²SCAN+rVV10 single point, 21 runs: from 16 s (63 atoms, 4 k-points) to 44 s (63 atoms, 4 k-points, spin-polarised) on 16 vCPUs (AMD EPYC), summing to 10 min.", "r²SCAN+rVV10 single point (16 atoms, 32 k-points): 10 s on 4 vCPUs (AMD EPYC).", "Together these used 5.8 vCPU-hours.", "Its runs, timed or not, include those on the perfect crystal, but not any shared ones behind its element's energy."]}}